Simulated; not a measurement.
{"formula": "BiGaO3", "space_group": "Pcca", "property": "Seebeck coefficient against doping and temperature", "of": {"carriers": "electrons"}, "method": {"name": "Boltzmann equation at a constant relaxation time, on r²SCAN's bands with spin–orbit coupling", "program": "The DFT code and BoltzTraP2 26.3.1", "known_error": "In our only tests with gaps over 1 eV in r²SCAN, on three oxides and TiCoSb, whose gaps reach 2.2 eV, it fell short of all 14 measured coefficients, typically by a third. Our checks add no k-points between the lines that a note describes, so a value can occasionally be off by several times what they show, above all where many bands cross near an edge, as in a supercell."}, "notes": ["Each mass is that of one parabolic band with as many electrons and the same conductivity or Seebeck coefficient.", "The values without an axis are for grains of all orientations side by side.", "While one sign of carrier conducts, the coefficient depends on how the relaxation time changes with energy, and not on its length. The second set of values has scattering in proportion to the density of states, which in doped crystals missed measurements by more, nearly always falling short, and sometimes had the wrong sign.", "The highest power factor is sought among the dopings of 10¹⁷ to 10²¹ per cm³ that give the coefficient the carriers' own sign, and leave the Fermi level within 0.5 eV of the gap.", "Doping only moves the Fermi level in the static crystal's bands, which is crude at 10²¹ per cm³. Phonon drag and polarons are left out, and whether the crystal can be so doped or so heated isn't calculated.", "The remaining notes are on the crystal's structure and ground state.", "The measured crystal that matches it was made under high pressure, and may be only metastable at normal pressure.", "With spin–orbit coupling a gap in r²SCAN is usually too narrow, so it needn't be nearer the real one than the gap without."], "caution": "The crystal's structure or ground state is in some doubt; see the notes after the results.", "values": {"net_doping_per_cm3": [1e+18, 1e+19, 1e+20, 1e+21], "seebeck_coefficient_microvolt_per_K": {"300 K": [-371, -184, -55, null], "600 K": [-462, -268, -104, null], "900 K": [-517, -321, -144, null]}, "seebeck_coefficient_with_scattering_by_density_of_states_microvolt_per_K": {"300 K": [-325, -142, -30, null], "600 K": [-411, -218, -63, null], "900 K": [-462, -266, -93, null]}, "seebeck_coefficient_by_axis_microvolt_per_K": {"a": {"300 K": [-372, -184, -56, null], "600 K": [-463, -269, -105, null], "900 K": [-519, -323, -146, null]}, "b": {"300 K": [-369, -182, -53, null], "600 K": [-459, -264, -99, null], "900 K": [-511, -315, -136, null]}, "c": {"300 K": [-372, null, -56, null], "600 K": [-464, -270, -106, null], "900 K": [-520, -324, -148, null]}}, "conductivity_over_relaxation_time_1e18_per_ohm_m_s": {"300 K": [0.071, 0.7, 6.3, null], "600 K": [0.067, 0.66, 6.1, null], "900 K": [0.063, 0.63, 5.8, null]}, "conductivity_over_relaxation_time_by_axis_1e18_per_ohm_m_s": {"a": {"300 K": [0.078, 0.77, 7.0, null], "600 K": [0.074, 0.74, 6.8, null], "900 K": [0.07, 0.7, 6.6, null]}, "b": {"300 K": [0.066, 0.65, 5.6, null], "600 K": [0.061, 0.61, 5.4, null], "900 K": [0.057, 0.56, 5.1, null]}, "c": {"300 K": [0.069, null, 6.3, null], "600 K": [0.066, 0.65, 6.1, null], "900 K": [0.063, 0.62, 5.9, null]}}, "fermi_level_above_the_conduction_band_bottom_eV": {"300 K": [-0.05, 0.03, 0.19, null], "600 K": [-0.15, -0.02, 0.17, null], "900 K": [-0.27, -0.09, 0.15, null]}, "conductivity_mass_in_electron_masses": {"300 K": [0.4, 0.4, 0.45, null], "600 K": [0.42, 0.42, 0.46, null], "900 K": [0.45, 0.45, 0.48, null]}, "seebeck_mass_in_electron_masses": {"300 K": [0.38, 0.39, 0.4, null], "600 K": [0.39, 0.39, 0.41, null], "900 K": [0.4, 0.4, 0.41, null]}, "highest_power_factor_over_relaxation_time_1e10_W_per_m_K2_s": {"300 K": null, "600 K": 6.9, "900 K": 12}, "doping_at_that_power_factor_per_cm3": {"300 K": null, "600 K": 6e+19, "900 K": 1e+20}, "seebeck_coefficient_at_that_power_factor_microvolt_per_K": {"300 K": null, "600 K": -136, "900 K": -141}, "gap_of_these_bands_eV": 2.21}, "structure": {"cell": {"a": 5.433, "b": 5.14, "c": 9.969}, "sites": [["Bi", "4d", 0.25, 0, 0.1106], ["Ga", "4e", 0.25, 0.5, 0.3573], ["O", "4c", 0, 0.3624, 0.25], ["O", "8f", 0.0973, 0.2311, 0.9479]], "relaxed_in": "r²SCAN", "starting_structure": "a measured one from the Crystallography Open Database"}, "ground_state": {"method": "r²SCAN", "program": "dft", "energy_above_hull_meV_per_atom": 16, "magnetic_order": "none"}, "notes_on_the_results": {"notes": ["The bands have a gap of 2.21 eV, against a gap of 2.40 eV without spin–orbit coupling.", "Within 0.3 eV of their bottom, the conduction bands have minima at the zone-boundary point k = (0, 0.5, 0) (one valley). Here k is in the reciprocal axes of the conventional cell. Valleys with a barrier of under 15 meV between them count as one. Where two bands cross, the interpolation can make the crossing look like a valley.", "The sums count the calculated bands' states within 1.2 eV of the band edges, with BoltzTraP2's limit on the Fermi function's argument (fd._FD_XMAX) set to 60. For the second set, our script finds the mean squared velocity at each energy in bins of 0.005 meV, on up to eight randomly shifted k-meshes.", "BoltzTraP2 interpolated the bands from 466 k-points that symmetry leaves distinct, and misses further points near the edges by about 1 meV. The crystal's lattice planes lie up to 10.0 Å apart, so each k-point near a band edge was put on a line of 12 across the zone, at right angles to those planes. As a check, the sums were repeated with lines of half as many, and with a Fourier series that is smoother from one line to the next, each time with other random shifts. That changes the given tables of Seebeck coefficients and conductivities by 4% or less, with a coefficient's size taken as at least 86 μV/K and at most 500. Any that it changes by over 5%, or doesn't give, is null, as is an axis's coefficient wherever its conductivity is. So is any mass or power factor that rests on one, or itself changes by over 10%, or whose best doping isn't settled.", "A Seebeck coefficient is also null where the Fermi level would lie over 0.5 eV beyond the gap, which wasn't calculated.", "The remaining notes are on the crystal's structure and ground state.", "Only estimates put some other structures of this formula higher, so one may still be lower. They rest partly on a stored DFT result in the DFT code's r²SCAN+rVV10, shifted by a fit to the scale of the DFT code's r²SCAN, and partly on a structure that a learned potential relaxed, and DFT didn't.", "Without spin–orbit coupling, a wide gap in r²SCAN of an oxide of Bi is typically within about 10% of the measured edge of absorption."]}, "run_times": {"this_property": ["r²SCAN+SOC single point with band energies, 5 runs (20 atoms, 36 k-points): from 22 s (bands at 45 k-points) to 2.2 min (bands at 150 k-points) on 16 vCPUs, summing to 5.3 min.", "BoltzTraP2, band interpolation and Boltzmann transport, 3 runs (20 atoms, 8 bands): from 10 s to 15 s (both of those: 466 irreducible k-points) on 4 vCPUs (AMD EPYC), summing to 37 s.", "BoltzTraP2, band interpolation and search for valleys (20 atoms, 8 bands, 173 irreducible k-points): 3 s on 4 vCPUs (AMD EPYC).", "Together these used 87 vCPU-minutes."]}}